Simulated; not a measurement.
{"formula": "FeH2P3O10", "space_group": "P2_1/c", "property": "relaxed structure and formation energy", "method": {"name": "r²SCAN+U (U = 2.5 eV on Fe)", "program": "dft", "known_error": "On oxides and halides with a U in our tests, it missed measured formation enthalpies by 0.03 eV per atom and volumes by 1% on average. Its competing phases and elements may have used any of our builds. Put on one zero, their energies agreed within 0.13 meV per atom in nine of ten, but about one magnetic run in fifty ended in another state."}, "notes": ["The hull is built from a list of measured and predicted phases of these elements, in the same method. Most of those were relaxed by a learned potential and then loosely by DFT, which in a few left the potential's cell as it was.", "The energies of the metals with a U, and of O₂, F₂ and Cl₂, each have a shift that is fitted to measured formation enthalpies.", "A label such as H1 counts that element's sites, in the structure's order.", "The formation energy is relative to Fe's fitted energy, H₂ molecules, black P (measured enthalpies usually start from red P or else from white P, which lies higher) and O₂'s fitted energy.", "Our list of phases has no other structure of this formula, so none was compared.", "In our tests on oxides, the gap in r²SCAN with a U missed measured ones by 0.5 eV on average, and was about as often too wide as too narrow.", "r²SCAN+U can choose the wrong magnetic order, or give one to a crystal that really has none."], "values": {"formation_energy_eV_per_atom": -2.098, "energy_above_hull_meV_per_atom": 0, "band_gap_eV": 3.22, "gap_is_direct": true, "least_direct_gap_eV": 3.22, "density_g_per_cm3": 2.76, "volume_Å3_per_atom": 11.68, "magnetic_order": "antiferromagnetic", "kind_of_order_is_decided_in_this_method": true, "net_moment_μB_per_formula_unit": 0.0, "dimensions_of_bonding": 3, "is_polar": false, "nearest_neighbours_Å": {"H–O": 0.98, "P–O": 1.5, "Fe–O": 1.94}, "neighbours": {"Fe": "6 O at 1.94 to 2.08 Å [FeO₆ octahedron, angles 86 to 97°]", "H1": "1 O at 0.99 Å, facing 1 O at 1.70 Å (O–H···O 167°)", "H2": "1 O at 0.98 Å, facing 1 O at 1.89 Å (O–H···O 173°)", "P1, P2 and P3": "4 O at 1.50 to 1.62 Å", "O1, O2, O3, O7, O9 and O10": "1 P at 1.50 Å and 1 Fe at 1.94 to 2.08 Å (P–O–Fe 130 to 141°)", "O4 and O8": "1 H at 0.98 to 0.99 Å and 1 P at 1.55 Å", "O5 and O6": "2 P at 1.58 to 1.62 Å (134 to 135° apart)"}, "lowest_mixture_of_other_formulas": [{"formula": "FeP3O9", "space_group": "Cc", "share_of_atoms": 0.406, "formation_energy_eV_per_atom": -2.302, "structure_is_from": "the Materials Project"}, {"formula": "FeHP2O7", "space_group": "P2_1/c", "share_of_atoms": 0.344, "formation_energy_eV_per_atom": -2.138, "structure_is_from": "the Materials Project"}, {"formula": "H3PO4", "space_group": "P2_1/c", "share_of_atoms": 0.25, "formation_energy_eV_per_atom": -1.684, "structure_is_from": "the Materials Project"}], "energy_above_that_mixture_meV_per_atom": -7}, "structure": {"cell": {"a": 7.408, "b": 8.845, "c": 12.386, "beta": 112.93}, "sites": [["Fe", "4e", 0.2516, 0.0687, 0.2065], ["H", "4e", 0.2211, 0.1426, 0.4419], ["H", "4e", 0.2426, 0.6779, 0.8876], ["P", "4e", 0.1441, 0.108, 0.7917], ["P", "4e", 0.2084, 0.62, 0.4765], ["P", "4e", 0.352, 0.1077, 0.6325], ["O", "4e", 0.0098, 0.1424, 0.0755], ["O", "4e", 0.0716, 0.5742, 0.7528], ["O", "4e", 0.2002, 0.2282, 0.3149], ["O", "4e", 0.2044, 0.0831, 0.5048], ["O", "4e", 0.2281, 0.0392, 0.7032], ["O", "4e", 0.2594, 0.0201, 0.9093], ["O", "4e", 0.3018, 0.5827, 0.6043], ["O", "4e", 0.3184, 0.7417, 0.9547], ["O", "4e", 0.3973, 0.2288, 0.1654], ["O", "4e", 0.4711, 0.5087, 0.8409]], "relaxed_in": "r²SCAN+U (U = 2.5 eV on Fe)", "before_relaxation": {"source": "a calculated one from the Materials Project", "space_group": "P2_1/c", "cell": {"a": 7.48, "b": 8.932, "c": 12.59, "beta": 112.39}, "sites": [["Fe", "4e", 0.2455, 0.0731, 0.2046], ["H", "4e", 0.217, 0.1435, 0.4471], ["H", "4e", 0.2826, 0.6808, 0.8977], ["P", "4e", 0.1455, 0.1034, 0.7935], ["P", "4e", 0.2115, 0.6217, 0.4783], ["P", "4e", 0.3537, 0.1032, 0.6355], ["O", "4e", 0.0036, 0.1503, 0.076], ["O", "4e", 0.0684, 0.5674, 0.7502], ["O", "4e", 0.1993, 0.2326, 0.3165], ["O", "4e", 0.2102, 0.0769, 0.5091], ["O", "4e", 0.2332, 0.0329, 0.707], ["O", "4e", 0.2619, 0.0155, 0.9092], ["O", "4e", 0.2952, 0.5779, 0.6033], ["O", "4e", 0.3364, 0.7424, 0.9672], ["O", "4e", 0.3928, 0.2321, 0.1653], ["O", "4e", 0.4658, 0.5086, 0.8369]]}}, "notes_on_the_results": {"notes": ["DFT reaches this structure both by itself and after a learned potential has taken the relaxation's first steps. No distortion of lower symmetry was looked for, except any that an order of spins or orbitals brings, so the crystal may be unstable against one.", "Through its 6 O, Fe shares corners with 6 P. Through its 4 O, P1 shares corners with 2 Fe and 2 P (P–O–P 134 to 135°). Through their 4 O, P2 and P3 each share corners with 2 Fe and 1 P (P–O–P 134 to 135°).", "The relaxed crystal is itself among the listed phases, one from the Materials Project, and the Materials Project or the COD lists a sample in its space group.", "Occupations of the d shells' natural orbitals, out of 1 for each spin, with U = 2.5 eV on Fe: Fe, majority 1.00 × 2, 0.99 × 3 and minority 0.22, 0.20, 0.10, 0.09, 0.08.", "The band gap is direct, at the zone-boundary point k = (0.5, 0, 0). Here k is in the reciprocal axes of the conventional cell."]}, "run_times": {"relaxation_and_ground_state": ["The learned potential PET-OMat, first guess at the structure, which DFT may not use (64 atoms): 20 s on 4 vCPUs (AMD EPYC).", "r²SCAN+U single point, 23 runs: from 10 s (64 atoms, 12 k-points, light settings) to 97 s (64 atoms, 60 k-points, spin-polarised) on 16 vCPUs, summing to 9.7 min.", "r²SCAN+U relaxation, 2 runs (64 atoms, 12 k-points, spin-polarised): 55 s (12 steps) and 57 s (8 steps) on 16 vCPUs (AMD EPYC).", "r²SCAN+U single point with band energies, 2 runs (64 atoms, 60 k-points, spin-polarised): 75 s (bands at 6 k-points) and 2.4 min (bands at 48 k-points) on 16 vCPUs (AMD EPYC).", "Together these used 4.1 vCPU-hours."]}}